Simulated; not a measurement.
{"formula": "Ba4Cu3Ge20", "space_group": "Pm-3n", "property": "relaxed structure and ground state", "method": {"name": "B3LYP", "program": "dft", "in_general": "The crystal is relaxed with density functional theory in a plane-wave PAW code, using B3LYP, a hybrid functional that was fitted to molecules, with a fifth of exact exchange, with spin. DFT starts from a learned potential's guess (PET-MAD or PET-OMat) where that lies near the starting structure, and from the starting structure too where the guess goes far. A few collinear magnetic orders are tried wherever a moment survives, and the relaxation keeps the starting symmetry unless such an order lowers it. All this is at 0 K, for perfectly ordered crystals, without zero-point energy, spin–orbit coupling, a Hubbard U or long-range dispersion forces. Here r²SCAN relaxes each crystal first and searches its magnetic orders. B3LYP then relaxes it again on a coarser k-mesh, and its energy is corrected to the usual mesh by the change that r²SCAN shows between the two. In HSE06, where we tested it, that leaves an error of about 2 meV per atom in an insulator, and up to 20 in a metal. Where both functionals give a crystal no moments and a gap of over 0.15 eV, and r²SCAN shows that the coarser mesh displaces its structure, that is corrected in the same way."}, "notes": ["B3LYP began from r²SCAN's result, and ran on a coarser k-mesh. Its energy is corrected to the usual mesh by the change that r²SCAN shows between the two, which in a metal leaves it uncertain by 5 to 20 meV per atom."], "structure": {"cell": {"a": 10.922}, "sites": [["Ba", "2a", 0, 0, 0], ["Ba", "6c", 0.25, 0, 0.5], ["Cu", "6d", 0.25, 0.5, 0], ["Ge", "16i", 0.183, 0.183, 0.183], ["Ge", "24k", 0, 0.1188, 0.3147]], "relaxed_in": "B3LYP", "starting_structure": "a measured one from the Crystallography Open Database", "before_relaxation": {"space_group": "Pm-3n", "cell": {"a": 10.676}, "sites": [["Ba", "2a", 0, 0, 0], ["Ba", "6c", 0.25, 0, 0.5], ["Cu", "6d", 0.25, 0.5, 0], ["Ge", "16i", 0.1832, 0.1832, 0.1832], ["Ge", "24k", 0, 0.1194, 0.3148]]}}, "values": {"volume_Å3_per_atom": 24.13, "density_g_per_cm3": 5.59, "formation_energy_eV_per_atom": -0.262, "band_gap_eV": 0.0, "magnetic_order": "none"}, "measured": ["Measured at an unlisted temperature: a = 10.676 Å (Johnsen et al., Chemistry of Materials 18, 4633, 2006; COD 4002394). The relaxed volume is 7.1% larger. In the measured cell, the relaxed fractional coordinates put every atom within 0.01 Å of its measured place."], "notes_on_the_results": {"notes": ["Relaxed Ba₄Cu₃Ge₂₀: space group Pm-3n, 54 atoms in the primitive cell, 24.13 Å³ per atom, 5.59 g/cm³", "Neighbours: Ba1 has 20 Ge (8 at 3.46 and 12 at 3.67 Å). Ba2 has 20 Ge (8 at 3.64, 8 at 4.06 and 4 at 4.22 Å) and 4 Cu at 3.86 Å. Cu has 4 Ge at 2.48 Å and 4 Ba at 3.86 Å. Ge1 has 4 Ge (1 at 2.54 and 3 at 2.56 Å), 4 Ba (1 at 3.46 and 3 at 4.06 Å) and 3 Cu at 4.06 Å [9 more Ge at 4.00 to 4.11 Å]. Ge2 has 1 Cu at 2.48 Å, 3 Ge (2 at 2.56 and 1 at 2.60 Å) and 4 Ba (2 at 3.64, 1 at 3.67 and 1 at 4.22 Å) [7 more Ge at 4.05 to 4.11 Å].", "Formation energy: −0.262 eV per atom, from bcc Ba (space group Im-3m), fcc Cu (space group Fm-3m) and Ge (space group Fd-3m).", "Magnetism: no moments.", "r²SCAN had relaxed the crystal to 22.60 Å³ per atom.", "Band gap (B3LYP): none, so it is a metal."]}, "run_times": {"this_calculation": ["The learned potential PET-MAD, first guess at the structure, which DFT may not use (54 atoms): 14 s on 4 vCPUs (AMD EPYC).", "r²SCAN single point, 3 runs (54 atoms): from 22 s (5×5×5 k-mesh) to 31 s (3×3×3 k-mesh, spin-polarised) on 16 vCPUs, summing to 78 s.", "r²SCAN single point (54 atoms, 4 k-points): 23 s on 4 vCPUs (AMD EPYC).", "r²SCAN relaxation (54 atoms, 32 k-points, 4 steps): 24 s on 16 vCPUs (AMD EPYC).", "B3LYP relaxation (54 atoms, 4 k-points, 5 steps): 12 min on 32 vCPUs (AMD EPYC).", "Together these used 7.1 vCPU-hours."]}}